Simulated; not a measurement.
{"step": "CH2CCH2* → CH2C* + CH2*", "face": "tetragonal WSi₂(112)", "about": "Part of a network of reactions for the thermal atomic layer deposition of WSi2 on itself. The slab was cut from the crystal at rev-vdW-DF2's lattice (a = 3.226, c = 7.858 Å), and is 8.4 Å thick, with its lowest 57% of atoms held and Si outermost. In rev-vdW-DF2 it had the lowest surface energy of 19 endings of 9 low-index faces that aren't polar, each in its smallest cell, at chemical potentials midway between those of the film's equilibria with its two neighbouring solids. In rev-vdW-DF2's tests of this slab with Cl, CO and an adatom, a finer k-mesh than the energies' moved an energy of adsorption by up to 0.005 eV (0.3%), a wider cell (where the site was the same) by 0.04 eV (2.4%), and more held layers by 0.09 eV (5.5%), where the percentages are of those energies' mean size. Its outer atoms shift off their symmetric places, in patterns that lie within 0.02 eV a cell of one another. The film is taken to be this form of the crystal, though it may grow in another, or be amorphous.", "method": "Plane-wave PAW DFT in our DFT code. rev-vdW-DF2 made the structures and vibrations, from starts that learned potentials proposed, and r²SCAN+rVV10, optB88-vdW and RPBE are single points on those structures. optB88-vdW is close kin to rev-vdW-DF2, so their agreement shows little, and RPBE has no dispersion, so it binds large fragments too weakly. A star marks what is adsorbed. Each fragment is alone in its cell on a clean face, where a film that grows is crowded and rough. Energies are electronic, with no zero-point energy unless they say so. The slab is W24Si60, with its lowest 48 atoms held, in a cell of 1.24 nm² by 25 Å, with a dipole correction. Its k-mesh is 2×2 shifted for structures and 3×3 for energies, which are extrapolated from a Gaussian smearing of 0.2 eV. Each energy had a search for lower electronic states. rev-vdW-DF2's also tested for a magnet, and the other methods have spin only where it found one. Wavenumbers are with the slab held still, so by the reduced mass the stretch of a bond to one of its atoms is too low, by up to about half where that atom is much the lighter. Reactants and products are each at their lowest found, and apart, from runs that aren't among those timed here. Free molecules and solids were relaxed in rev-vdW-DF2 too, in cells and meshes of their own, and each method has one cutoff for them and the slab. Atoms count as bonded within 1.22 times the sum of their covalent radii plus 0.1 Å, and hollows of different stacking aren't told apart.", "search": "The learned potential PET-MAD began 18 scans and 40 guesses with the bonds half made, and refined the lowest, which it also tried at 24 other places. Another learned potential climbed from 32 copies of the lowest tops. DFT tried 1 of the lowest paths, and a lower one may exist. Moves between sites and conformers are taken to be faster than the step. One calculator jumped between all these structures, which is the likely cause of any warning on its trajectory's energy.", "known_errors": ["Against 15 barriers of small molecules on Ru, Rh, Ir and NiAl, derived from measurements (three are those of functionals that match molecular beams, one of them RPBE), the mean absolute error was 0.41 eV (46% of the mean size) in rev-vdW-DF2, 0.50 (55%) in r²SCAN+rVV10, 0.35 (39%) in optB88-vdW and 0.16 (18%) in RPBE. On average rev-vdW-DF2 put the 7 from the gas 0.56 eV (77%) too low, the 5 splittings on the surface 0.29 eV (31%) too low and the 3 recombinations 0.28 eV (22%) too high. In rev-vdW-DF2, 29 differences between them of over 0.2 eV (0.87 on average) were 58% off, and 86% had the right sign. So rev-vdW-DF2 missed our pass mark (0.2 eV and 25%, with differences under 50% off and 85% right in sign). RPBE met it. Trends between faces are barely tested. No measured case had a halogen, a precursor or a large ligand, or was on Mo or a silicide.", "A random 162 steps were searched again on PET-MAD alone, about three times as hard and from another seed. In rev-vdW-DF2 its top was over 0.1 eV lower (about 14% of a typical barrier) in 24, and that much higher in 11. Only 10 of the lower ones were converged saddles that lead to the products, and those were at most 0.5 eV lower.", "As a test of the program alone, VASP made r²SCAN+rVV10 single points on the same structures for 1099 steps of smaller fragments without spin. Its barriers differed from our DFT code's by a mean 0.004 eV (0.6% of their mean size), and by at most 0.03."], "outcome": "The top is a saddle that was converged on DFT's forces, with a negative curvature along its mode. DFT relaxations from its two sides gave the structures before and after it. Those could stop at 0.05 eV/Å, so either may be a shelf and no true minimum.", "top_above_the_reactants_eV": {"rev-vdW-DF2": 0.67, "r²SCAN+rVV10": 0.58, "optB88-vdW": 0.71, "RPBE": 0.88, "range": "0.30 eV, 42% of their mean size (0.13 eV without RPBE)"}, "top_above_the_free_molecule_eV": {"rev-vdW-DF2": -1.34, "r²SCAN+rVV10": -1.63, "optB88-vdW": -1.24, "RPBE": -0.39, "range": "1.24 eV, 108% of their mean size (0.39 eV without RPBE)", "signs": "agree"}, "reaction_energy_eV": {"rev-vdW-DF2": -0.09, "r²SCAN+rVV10": -0.21, "optB88-vdW": -0.08, "RPBE": 0.15, "range": "0.36 eV, 272% of their mean size (0.13 eV without RPBE)", "signs": "differ, but only by RPBE's"}, "rates": {"about": "By transition-state theory, at kT/h over the highest in free energy of the top and the two sides, with no tunnelling, diffusion or count of equivalent paths. Where two fragments meet, a constant is per site, and is to be multiplied by both coverages. The adsorbate's atoms vibrate harmonically on a rigid slab, with imaginary modes and those under 50 cm⁻¹ raised to that, which understates the entropy of what is loosely bound.", "°C": [200, 300, 400], "forward": {"rev-vdW-DF2_zero_point_change_to_the_top_eV": -0.03, "rev-vdW-DF2_prefactor_over_the_top_at_300_°C_per_s": "3.8e+12", "log10_rate_constant_per_s": {"rev-vdW-DF2": [5.8, 7.0, 7.9], "r²SCAN+rVV10": [6.7, 7.8, 8.5], "optB88-vdW": [5.3, 6.6, 7.5], "RPBE": [3.6, 5.2, 6.3], "range": [3.1, 2.6, 2.2], "range_without_RPBE": [1.4, 1.2, 1.0]}}, "backward": {"rev-vdW-DF2_zero_point_change_to_the_top_eV": -0.02, "rev-vdW-DF2_prefactor_over_the_top_at_300_°C_per_s": "5.7e+12", "log10_rate_constant_per_s": {"rev-vdW-DF2": [4.9, 6.3, 7.3], "r²SCAN+rVV10": [4.5, 6.0, 7.0], "optB88-vdW": [4.6, 6.0, 7.1], "RPBE": [5.2, 6.6, 7.5], "range": [0.7, 0.6, 0.5], "range_without_RPBE": [0.4, 0.3, 0.3]}}, "from_the_gas": {"about": "Of an ideal gas that is trapped at every collision, and then either leaves or takes this step, on 15 sites a nm².", "collisions_per_site_and_s_at_10_Pa": [13000.0, 12000.0, 11000.0], "log10_chance_per_collision": {"rev-vdW-DF2": [0.0, 0.0, 0.0], "r²SCAN+rVV10": [0.0, 0.0, 0.0], "optB88-vdW": [0.0, 0.0, 0.0], "RPBE": [-1.5, -2.1, -2.5], "range": [1.5, 2.1, 2.5], "range_without_RPBE": [0.0, 0.0, 0.0]}}}, "in_rev-vdW-DF2": {"apart": {"CH2CCH2*": "C to 1 Si (×3)", "CH2*": "C to 2 Si", "CH2C*": "C to 2 Si and 1 W; C to 1 W"}, "along_the_path": {"before": {"eV_against_the_top_on_the_structures_mesh": -0.49, "parting_C1–C4_Å": 1.47, "bonded": "C to 1 Si and 1 W (×2); C to 1 Si"}, "top": {"eV_against_the_top_on_the_structures_mesh": 0.0, "parting_C1–C4_Å": 2.05, "bonded": "C to 1 Si and 1 W; C to 2 Si and 1 W; C to 1 Si"}, "after": {"eV_against_the_top_on_the_structures_mesh": -0.13, "parting_C1–C4_Å": 2.52, "bonded": "C to 1 Si and 1 W; C to 2 Si and 1 W; C to 1 Si"}}, "at_the_top": {"bonds_to_the_slab_Å": {"C1–Si(s)": [1.85], "C1–W(s)": [2.41], "C4–Si(s)": [1.85, 2.21], "C4–W(s)": [2.13], "C5–Si(s)": [1.93]}, "own_bonds_Å": {"C1–H2": 1.09, "C1–H3": 1.1, "C4–C5": 1.48, "C5–H6": 1.1, "C5–H7": 1.1}, "bader_charge_e": -2.34, "bader_charges_e": {"C1": -0.88, "H2": 0.04, "H3": 0.07, "C4": -1.1, "C5": -0.55, "H6": 0.04, "H7": 0.04}, "work_function_eV": {"clean": 4.63, "with_it": 4.16}, "d_band_centre_of_the_bonded_atoms_when_clean_eV": -0.31, "largest_move_of_a_slab_atom_Å": 0.7, "wavenumbers_cm-1": "275i 219 262 324 400 476 531 620 674 689 891 933 954 1038 1115 1310 1394 2975 2981 3046 3080", "structure_Å": "C1 0.00 0.00 1.06; H2 -0.27 0.77 1.79; H3 0.52 -0.86 1.50; C4 1.83 0.76 0.56; C5 2.12 1.72 1.65; H6 1.32 1.89 2.38; H7 3.10 1.65 2.12; W(s) 0.53 0.84 -1.14; Si(s) -1.37 -0.54 -0.06; Si(s) 3.12 -0.13 -0.44; Si(s) 1.98 2.93 0.15"}}, "notes": ["No barrier was sought between the gas and its adsorbed state."], "doubts": ["Some of these results are doubtful; see the notes after them."], "notes_on_the_results": {"doubts": ["CH2* moves distant atoms of the slab by up to 0.41 Å, so its energy may include a change of the face itself.", "CH2C* moves distant atoms of the slab by up to 0.43 Å, so its energy may include a change of the face itself.", "The top moves distant atoms of the slab by up to 0.47 Å, so its energy may include a change of the face itself."]}, "run_times": ["a search for a fragment's poses with the learned potential PET-MAD (91 atoms): 555 s on 16 vCPUs (AMD EPYC).", "a search for a step's saddles with the learned potential PET-MAD (91 atoms): 637 s on 16 vCPUs (Intel Xeon).", "rev-vdW-DF2 search for a saddle and its ends in our DFT code, with the learned potential PET-MAD choosing the steps (91 atoms): 754 s on 16 vCPUs (Intel Xeon).", "rev-vdW-DF2 relaxation of a slab in our DFT code (84 atoms): 26 s on 16 vCPUs (AMD EPYC).", "rev-vdW-DF2 single point on a slab in our DFT code, with a search for lower electronic states, 3 runs (84 to 91 atoms): 16 to 736 s each on 16 vCPUs (AMD EPYC, Intel Xeon).", "r²SCAN+rVV10 single point on a slab in our DFT code, with a search for lower electronic states, 2 runs (84 to 91 atoms): 82 to 175 s each on 16 vCPUs (AMD EPYC).", "optB88-vdW single point on a slab in our DFT code, with a search for lower electronic states, 2 runs (84 to 91 atoms): 29 to 151 s each on 16 vCPUs (AMD EPYC, Intel Xeon).", "RPBE single point on a slab in our DFT code, with a search for lower electronic states, 2 runs (84 to 91 atoms): 19 to 36 s each on 16 vCPUs (AMD EPYC).", "searches for saddles and their ends with a learned potential, and not DFT (91 atoms): 29 s on one shared H100.", "rev-vdW-DF2 force constants of an adsorbate by finite differences in our DFT code, 2 runs (91 atoms): 301 to 708 s each on 16 vCPUs (AMD EPYC, Intel Xeon)."]}